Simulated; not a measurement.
{"material": "amorphous SiO₂/largely crystalline HfO₂ with an oxide layer of 75% Y and 25% Eu", "family": "dipole layers between amorphous silica and largely crystalline hafnia", "design": {"dopant": "Y", "codopant": "Eu", "share": 25}, "added_cations_1e14_per_cm2": {"Eu": 1.81, "Y": 5.44}, "method": "Learned potentials made this structure. NEP89 quenched the two films, and PET-MAD relaxed them, and then, with every mass set to 25 u, melted the middle of the stack at 5000 K, held it at 3200 K for 4.5 ps, cooled it to 1400 K in 9 ps and then to 100 K, and relaxed it. r²SCAN in VASP at 420 eV (PAW, Γ point, dipole correction) then relaxed it for up to 12 steps, towards 0.12 eV/Å. Atoms tagged 0 stayed where the potentials put them, and those tagged 2 moved as one body. A threshold shift is the vacuum step of a blank, which is the same stack with a layer of HfO₂, less this stack's. The learned potential is poor for open 4f shells, so it melted Y in place of Eu, and only the DFT relaxation tells the two apart. There Eu is trivalent, with its 4f electrons held in the core, so their levels are left out of the gap. Our DFT code has no PAW file of Eu, Gd or Yb with 4f in the core, so VASP calculated these cells. The undoped ones are our DFT code's.", "check_against_measurements": "This method missed its check: for six elements, differences between mean shifts were 0.32 V off, where 0.25 was allowed and predicting no change gives 0.44. That supports a large change's direction, and not its size. The other quantities are unchecked. No measured shift was compared for Eu. Measured with Y alone, in other stacks: −0.14 V for 0.1 nm of its oxide, and −0.22 V for 0.7 nm (Zheng et al., IEEE Transactions on Electron Devices, 2022).", "limits": "There is no silicon channel, gate metal or fixed charge, and the layer was put at the interface by hand. The potentials have no explicit long-range electrostatics. PET-MAD's energies favour large dipoles more than r²SCAN's do, so it probably exaggerates differences between layers. The slab's free faces can set its gap. The melt's height is fixed by an assumed volume for each oxide, which the added thickness mostly repeats.", "note": "This is one small glass. Its step scatters from glass to glass by 0.6 to 1.2 V, depending on the layer, so only the mean of many is a prediction. A state's shares are of its weight inside VASP's PAW spheres, and another division would give other shares.", "zero_of_the_shifts": "The blank only adds HfO₂ to HfO₂, which should shift nothing, yet its vacuum step lies 0.26 ± 0.05 V from that of the stack with no layer, for an unknown cause. So the zero of these shifts is unsure by about that much, and those from the blank were mostly more negative than the measured ones.", "threshold_shift_of_all_cells_V": {"mean": -0.601, "standard_error": 0.073, "cells": 128, "mean_from_the_stack_with_no_layer": -0.336}, "r2SCAN": {"vacuum_step_hafnia_less_silica_eV": 0.256, "slab_gap_eV": 3.917, "highest_filled_state_shares": {"Si": 0.0, "O": 0.95, "Hf": 0.05, "Eu": 0.0, "Y": 0.0}, "lowest_empty_state_shares": {"Si": 0.27, "O": 0.48, "Hf": 0.06, "Eu": 0.01, "Y": 0.19}, "threshold_shift_V": -1.218, "largest_force_left_eV_per_angstrom": 0.22, "dopants": {"Eu": {"effective_coordination_number": 5.32, "oxygen_bond_angstrom": 2.323, "share_of_its_oxygens_on_Si": 0.0, "share_of_its_oxygens_on_Hf": 0.92}, "Y": {"effective_coordination_number": 5.01, "oxygen_bond_angstrom": 2.28, "share_of_its_oxygens_on_Si": 0.38, "share_of_its_oxygens_on_Hf": 0.71}}, "Si_O_Si_bridges": 42, "oxygens_on_one_Si": 12, "O_O_bonds": 0}, "structure_from_the_learned_potentials": {"cell_angstrom": [10.5, 10.5, 29.0], "elements": "Si O Si O O Si Si O Si O O O O Si O Si O O O O Si O Si O O Si Si Si O O O O Si O O Si O O O Si O O O Si O Si O O O O O O O Si Si O O O O O O O Si Si Si O Si O O Si O O Hf Hf Hf Hf Hf O O O Hf Hf O Hf Hf O O O O O O Hf O O O O O O Hf Hf O Hf O O O O O O Hf O O O Hf O Hf O Hf Hf O O O O O Hf O Hf O O O O O Hf Hf O Hf Hf O O O O O O O O O Eu Y O Y O O O O O O Y O Y O Y Y O O Eu", "tags": "11110010100100000000010111100001010100101010001010110011000111111111001122212222211122112112121211111212111212122212112122121212122112212111212211111111111111111111", "positions_angstrom": [[7.212, 4.789, 8.916], [4.876, 5.857, 11.345], [2.241, 2.191, 10.317], [2.484, 1.375, 11.702], [0.617, 8.298, 5.605], [5.634, 7.336, 8.285], [5.322, 7.592, 14.628], [6.863, 6.361, 8.735], [9.661, 9.057, 11.673], [8.092, 10.269, 7.681], [0.619, 5.64, 5.74], [4.933, 7.817, 9.679], [3.835, 1.949, 5.114], [0.667, 4.243, 6.57], [4.625, 6.351, 7.459], [8.202, 0.136, 6.086], [4.425, 3.103, 7.356], [7.179, 9.641, 5.275], [0.771, 4.534, 8.169], [8.822, 2.155, 8.315], [4.677, 1.736, 8.194], [6.024, 4.1, 9.791], [8.435, 2.931, 6.948], [2.423, 9.83, 10.059], [7.204, 4.81, 12.058], [3.83, 6.805, 10.539], [5.714, 4.502, 11.345], [1.352, 7.004, 6.201], [7.817, 1.752, 5.964], [5.42, 7.312, 5.113], [9.778, 3.491, 6.248], [10.384, 9.515, 10.261], [3.579, 0.453, 5.757], [8.46, 2.52, 11.787], [2.006, 3.444, 6.138], [2.812, 10.23, 11.644], [9.753, 10.49, 5.606], [1.272, 7.04, 7.834], [1.983, 9.597, 12.848], [5.799, 8.831, 5.679], [4.433, 10.361, 11.932], [2.869, 7.014, 5.652], [1.663, 3.653, 10.824], [7.788, 0.97, 8.729], [6.238, 1.427, 8.518], [0.658, 9.84, 6.102], [8.534, 4.519, 9.843], [2.009, 0.063, 5.548], [0.552, 5.984, 10.302], [0.725, 9.852, 7.711], [7.894, 0.453, 10.228], [6.781, 0.591, 12.538], [3.978, 0.544, 7.335], [3.627, 3.347, 5.96], [0.915, 4.96, 11.544], [1.074, 1.394, 9.448], [5.976, 8.555, 7.272], [4.214, 4.76, 5.361], [7.401, 4.099, 7.471], [1.685, 5.695, 12.718], [8.165, 8.476, 11.441], [3.684, 2.06, 9.5], [8.553, 4.108, 11.414], [1.392, 5.861, 8.94], [8.137, 0.94, 11.746], [6.292, 7.811, 13.294], [1.014, 10.24, 9.311], [9.894, 4.62, 12.123], [4.566, 9.791, 5.196], [4.319, 6.324, 5.857], [9.36, 0.105, 12.425], [2.947, 5.934, 9.495], [6.85, 4.348, 22.355], [9.438, 2.594, 23.454], [4.187, 9.597, 23.446], [1.977, 7.636, 13.417], [9.44, 9.594, 23.451], [8.291, 0.848, 23.879], [5.441, 6.095, 21.871], [2.72, 6.096, 22.066], [1.604, 4.347, 22.358], [2.008, 1.731, 15.553], [4.192, 3.849, 18.886], [10.388, 2.761, 19.794], [9.437, 6.093, 23.453], [5.482, 4.35, 23.83], [6.055, 2.339, 14.667], [1.495, 4.28, 20.173], [0.231, 7.849, 23.82], [1.186, 5.625, 17.852], [6.289, 10.012, 17.945], [1.604, 7.848, 22.35], [4.96, 3.302, 12.057], [8.29, 4.347, 23.882], [0.831, 2.77, 18.026], [0.23, 4.343, 23.827], [3.794, 7.352, 14.26], [1.348, 0.826, 20.171], [0.016, 9.024, 16.306], [5.023, 1.662, 13.106], [6.273, 2.273, 17.765], [6.853, 7.842, 22.351], [3.097, 0.818, 17.052], [2.717, 2.599, 22.07], [6.764, 0.866, 20.186], [8.914, 9.506, 17.78], [9.401, 4.566, 19.623], [0.192, 2.589, 21.872], [5.5, 2.608, 19.68], [7.972, 6.093, 22.06], [6.723, 7.856, 20.104], [5.438, 2.605, 21.87], [6.854, 0.847, 22.352], [2.717, 9.598, 22.058], [2.645, 10.47, 18.829], [5.48, 0.849, 23.819], [7.693, 5.971, 19.633], [5.534, 9.642, 19.78], [8.291, 7.84, 23.879], [9.321, 7.224, 19.397], [7.966, 2.599, 22.065], [3.04, 7.851, 23.877], [8.715, 2.773, 16.641], [4.188, 2.599, 23.456], [1.296, 7.842, 20.272], [1.601, 0.847, 22.352], [3.846, 8.95, 19.108], [3.04, 0.846, 23.877], [4.257, 0.962, 19.664], [0.189, 9.598, 21.866], [5.481, 7.848, 23.823], [2.401, 4.046, 18.173], [7.889, 0.945, 17.882], [3.04, 4.35, 23.887], [4.189, 6.098, 23.456], [0.467, 6.139, 19.703], [5.44, 9.593, 21.863], [7.63, 0.428, 15.936], [1.072, 9.402, 17.992], [6.739, 4.26, 20.233], [0.196, 6.092, 21.873], [0.397, 2.76, 14.774], [0.231, 0.842, 23.826], [7.963, 9.594, 22.069], [9.287, 1.203, 19.318], [10.408, 4.248, 16.216], [9.088, 1.485, 14.797], [2.496, 3.556, 16.235], [7.22, 8.178, 16.93], [5.523, 8.932, 15.566], [6.22, 6.411, 15.345], [3.197, 7.794, 11.573], [1.117, 7.82, 15.215], [7.267, 5.91, 17.746], [8.698, 5.06, 15.069], [6.957, 4.291, 16.173], [10.324, 7.981, 12.676], [5.296, 0.632, 16.171], [8.818, 8.108, 15.466], [8.392, 6.857, 13.807], [6.068, 8.935, 11.558], [3.603, 1.249, 14.449], [0.338, 0.316, 15.551], [10.143, 9.443, 19.674]]}, "structure_after_r2SCAN": {"cell_angstrom": [10.5, 10.5, 29.0], "elements": "Si O Si O O Si Si O Si O O O O Si O Si O O O O Si O Si O O Si Si Si O O O O Si O O Si O O O Si O O O Si O Si O O O O O O O Si Si O O O O O O O Si Si Si O Si O O Si O O Hf Hf Hf Hf Hf O O O Hf Hf O Hf Hf O O O O O O Hf O O O O O O Hf Hf O Hf O O O O O O Hf O O O Hf O Hf O Hf Hf O O O O O Hf O Hf O O O O O Hf Hf O Hf Hf O O O O O O O O O Eu Y O Y O O O O O O Y O Y O Y Y O O Eu", "tags": "11110010100100000000010111100001010100101010001010110011000111111111001122212222211122112112121211111212111212122212112122121212122112212111212211111111111111111111", "positions_angstrom": [[7.184, 4.775, 8.921], [4.838, 5.797, 11.315], [2.227, 2.135, 10.315], [2.507, 1.298, 11.684], [0.617, 8.298, 5.605], [5.634, 7.336, 8.285], [5.29, 7.3, 14.556], [6.863, 6.361, 8.735], [9.598, 8.955, 11.608], [8.092, 10.269, 7.681], [0.619, 5.64, 5.74], [4.908, 7.779, 9.67], [3.835, 1.949, 5.114], [0.667, 4.243, 6.57], [4.625, 6.351, 7.459], [8.202, 0.136, 6.086], [4.425, 3.103, 7.356], [7.179, 9.641, 5.275], [0.771, 4.534, 8.169], [8.822, 2.155, 8.315], [4.677, 1.736, 8.194], [5.967, 4.077, 9.744], [8.435, 2.931, 6.948], [2.405, 9.774, 10.02], [7.136, 4.687, 12.032], [3.805, 6.74, 10.496], [5.642, 4.417, 11.316], [1.352, 7.004, 6.201], [7.817, 1.752, 5.964], [5.42, 7.312, 5.113], [9.778, 3.491, 6.248], [10.357, 9.439, 10.224], [3.579, 0.453, 5.757], [8.445, 2.414, 11.866], [2.006, 3.444, 6.138], [2.767, 10.129, 11.618], [9.753, 10.49, 5.606], [1.272, 7.04, 7.834], [1.866, 9.495, 12.764], [5.799, 8.831, 5.679], [4.38, 10.206, 11.916], [2.869, 7.014, 5.652], [1.624, 3.584, 10.809], [7.788, 0.97, 8.729], [6.238, 1.427, 8.518], [0.658, 9.84, 6.102], [8.481, 4.43, 9.857], [2.009, 0.063, 5.548], [0.541, 5.944, 10.294], [0.725, 9.852, 7.711], [7.943, 0.452, 10.202], [6.697, 0.455, 12.46], [3.978, 0.544, 7.335], [3.627, 3.347, 5.96], [0.874, 4.884, 11.518], [1.045, 1.341, 9.47], [5.976, 8.555, 7.272], [4.214, 4.76, 5.361], [7.401, 4.099, 7.471], [1.656, 5.601, 12.684], [8.091, 8.438, 11.309], [3.665, 2.035, 9.485], [8.501, 3.987, 11.425], [1.384, 5.85, 8.936], [8.084, 0.83, 11.75], [6.345, 7.427, 13.253], [0.987, 10.192, 9.312], [9.841, 4.567, 12.091], [4.566, 9.791, 5.196], [4.319, 6.324, 5.857], [9.314, -0.02, 12.405], [2.943, 5.857, 9.447], [7.019, 3.955, 22.081], [9.606, 2.202, 23.18], [4.356, 9.204, 23.172], [1.933, 7.529, 13.336], [9.608, 9.201, 23.177], [8.459, 0.455, 23.605], [5.61, 5.703, 21.596], [2.888, 5.704, 21.792], [1.772, 3.955, 22.084], [2.078, 1.628, 15.623], [4.328, 3.57, 18.868], [10.715, 2.316, 19.497], [9.605, 5.7, 23.179], [5.65, 3.958, 23.556], [6.024, 2.166, 14.548], [1.665, 3.918, 19.921], [0.399, 7.457, 23.546], [1.376, 5.333, 17.627], [6.371, 9.694, 17.704], [1.772, 7.455, 22.076], [4.882, 3.216, 12.006], [8.458, 3.955, 23.608], [1.218, 2.405, 17.694], [0.399, 3.95, 23.553], [3.766, 7.227, 14.085], [1.495, 0.499, 19.905], [-0.039, 8.872, 16.109], [4.924, 1.546, 13.035], [6.256, 1.908, 17.554], [7.021, 7.45, 22.077], [3.178, 0.398, 16.883], [2.885, 2.207, 21.796], [6.934, 0.492, 19.911], [8.916, 9.19, 17.57], [9.661, 4.145, 19.134], [0.361, 2.197, 21.598], [5.588, 2.223, 19.476], [8.14, 5.701, 21.786], [6.886, 7.464, 19.792], [5.606, 2.213, 21.596], [7.022, 0.455, 22.078], [2.885, 9.205, 21.784], [2.77, 10.01, 18.598], [5.648, 0.456, 23.544], [7.87, 5.553, 19.389], [5.662, 9.274, 19.518], [8.459, 7.448, 23.605], [9.484, 6.802, 19.166], [8.134, 2.206, 21.791], [3.209, 7.458, 23.603], [8.638, 2.515, 16.602], [4.356, 2.206, 23.182], [1.469, 7.479, 20.001], [1.77, 0.454, 22.078], [4.017, 8.522, 18.811], [3.209, 0.453, 23.603], [4.376, 0.533, 19.454], [0.358, 9.206, 21.592], [5.65, 7.455, 23.549], [2.667, 3.811, 17.916], [7.95, 0.654, 17.67], [3.208, 3.958, 23.613], [4.357, 5.705, 23.182], [0.656, 5.765, 19.474], [5.608, 9.2, 21.589], [7.773, 0.219, 15.707], [1.104, 9.101, 17.741], [6.952, 3.84, 19.966], [0.364, 5.7, 21.599], [0.503, 2.773, 14.976], [0.399, 0.45, 23.552], [8.132, 9.202, 21.795], [9.473, 0.917, 18.976], [10.081, 4.197, 16.415], [9.219, 1.448, 14.703], [3.179, 3.197, 16.138], [7.231, 7.785, 16.806], [5.577, 8.663, 15.418], [5.981, 6.073, 15.387], [3.113, 7.718, 11.487], [1.077, 7.633, 15.085], [7.505, 5.497, 17.507], [8.503, 4.679, 14.827], [6.744, 3.921, 15.956], [10.241, 7.824, 12.562], [5.325, 0.346, 16.008], [8.837, 7.705, 15.36], [8.455, 6.548, 13.651], [6.014, 8.757, 11.66], [3.576, 1.044, 14.358], [0.346, 0.17, 15.403], [10.177, 9.046, 19.459]]}, "run_times": ["melt and quench of 2 cells with the learned potential PET-MAD, 64 runs (164 atoms): 2,312 to 5,777 s each on 4 vCPUs (AMD EPYC, Intel Xeon).", "r²SCAN relaxation in VASP, 128 runs (164 atoms): 1,114 to 4,416 s each on 16 vCPUs (AMD EPYC, Intel Xeon).", "HSE06 single point in VASP, 4 runs (164 atoms): 1,417 to 2,151 s each on 16 vCPUs (AMD EPYC)."]}